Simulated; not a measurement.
{"formula": "AuZrF6", "space_group": "P-1", "property": "effective masses", "method": {"name": "r²SCAN+rVV10 without spin–orbit coupling or phonons, as the bare bands' conductivity masses, averaged over each edge's carriers at 300 K", "program": "The DFT code and BoltzTraP2 26.3.1"}, "notes": ["A carrier's mass is the harmonic mean over directions.", "The distance to the next band is the least at one k-point, among the states within 0.1 eV of the edge.", "Spin–orbit coupling on its heavy atoms can change the masses markedly.", "The moments are held in their order, which a real crystal may have lost at 300 K. Another order, even of nearly the same energy, can halve or double a heavy mass.", "Values are capped at 50 mₑ. A heavier mass is only rough, and the interpolation's noise can make it far too light.", "The remaining notes are on the crystal's structure and ground state.", "Without a U, the gap in r²SCAN+rVV10 of a compound with moments on an open d shell can be several times too narrow.", "With spin–orbit coupling a gap in r²SCAN+rVV10 is usually too narrow, so it needn't be nearer the real one than the gap without.", "r²SCAN+rVV10 can choose the wrong magnetic order, or give one to a crystal that really has none."], "caution": "Some of these results are doubtful; see the notes after them.", "values": {"electron_mass_mₑ": 32, "electron_masses_by_direction_mₑ": {"at 10° from [011]": 19, "at 16° from [01−1]": 26, "normal to the bc plane": "over 50"}, "electron_mass_within_layers_mₑ": 22, "electron_density_of_states_mass_mₑ": 23, "effective_density_of_conduction_states_at_300_K_per_cm3": 2.7e+21, "distance_to_the_next_conduction_band_of_its_spin_eV": 2.4, "hole_mass_mₑ": 38, "hole_masses_by_direction_mₑ": {"at 3° from c": 16, "at 4° from the normal to the ac plane": "over 50", "at 24° from a": "over 50"}, "hole_mass_within_layers_mₑ": 28, "hole_density_of_states_mass_mₑ": 20, "effective_density_of_valence_states_at_300_K_per_cm3": 2.2e+21, "distance_to_the_next_valence_band_of_its_spin_eV": 0.24}, "structure": {"cell": {"a": 4.904, "b": 5.193, "c": 5.762, "alpha": 86.44, "beta": 69.09, "gamma": 60.68}, "sites": [["Au", "1a", 0, 0, 0], ["Zr", "1g", 0, 0.5, 0.5], ["F", "2i", 0.1185, 0.1524, 0.2634], ["F", "2i", 0.2139, 0.2046, 0.7209], ["F", "2i", 0.4286, 0.4757, 0.2849]], "relaxed_in": "r²SCAN+rVV10", "starting_structure": "a calculated one from the Alexandria database"}, "ground_state": {"method": "r²SCAN+rVV10", "program": "dft", "energy_above_hull_meV_per_atom": 143, "magnetic_order": "antiferromagnetic"}, "notes_on_the_results": {"notes": ["Electrons: 18.7 mₑ at 10° from [011], 26.4 at 16° from [01−1] and 630 normal to the bc plane, with a harmonic mean of 32.3. Within the layers the mass runs from 18.7 mₑ at 10° from [011] to 26.4 at 16° from [01−1], with a harmonic mean of 21.9. Their density-of-states mass, with all bands and valleys, is 22.5 mₑ. At the edge's own wavevector, the next band of its spin lies 3.01 eV higher. Among the states within 0.1 eV of the edge, that vertical distance falls to about 2.40 eV.", "Holes: 15.7 mₑ at 3° from c, 110 at 4° from the normal to the ac plane and 190 at 24° from a, with a harmonic mean of 38.4. Within the layers the mass runs from 15.7 mₑ at 3° from c to 120 at 6° from b, with a harmonic mean of 27.7, or 23.9 with the heavier counted as 50. Their density-of-states mass, with all bands and valleys, is 19.7 mₑ. At the edge's own wavevector, the next band of its spin lies 0.31 eV lower. Among the states within 0.1 eV of the edge, that vertical distance falls to about 0.24 eV.", "The gap of these bands, 1.59 eV, is well under HSE06's, 3.20, so their edges may be other states than the real ones, or have other shapes.", "The magnetic cell is twice as large as the crystal's primitive cell. That folds the bands, so the next band can be the same one, brought from another wavevector.", "The remaining notes are on the crystal's structure and ground state.", "Learned potentials relaxed some other structures of this formula and put them higher, and DFT didn't calculate them, so one may still be lower."], "on_the_method": {"known_error": "We have no test on magnets or on bands as narrow as its electrons' and holes', whose masses depend strongly on the functional, and whose real carriers often hop as small polarons."}}, "run_times": {"this_property": ["r²SCAN+rVV10 single point with band energies, 5 runs (16 atoms, 160 k-points, spin-polarised): from 18 s (bands at 1 k-point) to 40 s (bands at 320 k-points) on 16 vCPUs (AMD EPYC), summing to 2.4 min.", "BoltzTraP2, band interpolation and Boltzmann transport (16 atoms, 6 bands, 173 irreducible k-points): 5 s on 4 vCPUs (AMD EPYC).", "Together these used 39 vCPU-minutes."]}}